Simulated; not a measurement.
{"formula": "AgGaGeSe4", "space_group": "I-4", "property": "surface energy and band edges", "of": {"face": "(1 1 0)", "terminations": ["half a plane of Se, with Ge at 0.13 Å beneath it as cut", "half a plane of Se, with AgGaSe2 at 1.95 Å beneath it as cut"]}, "method": {"name": "r²SCAN+rVV10 on a slab, with HSE06 for the band edges that are marked so", "program": "dft", "known_error": "In our tests on ten faces, ionisation energies were on average 0.4 eV off in HSE06 and 0.8 in r²SCAN, and up to 1.1 and 1.7 too low (MgO), and seven faces' affinities 0.3 and 0.4 eV off on average, and up to 0.9 and 1.2; the surface energy is untested."}, "notes": ["The band edges are the crystal's own, and leave out the face's states in the gap, which either side may hold.", "The cut leaves half of one plane on each side, and a face that ends in a whole plane can have very different values.", "The cut breaks 3.5 Ag–Se (2.63 Å), 3.5 Ge–Se (2.38 Å) and 1.2 Ga–Se (2.41 Å) bonds per nm², for the two new faces together.", "The slab's two sides differ, so its energy and stress are their means, and any pair of numbers is in the order of the terminations.", "The slab is bare and stoichiometric. A learned potential (PET-OMat) chose its cut and starting positions, from which r²SCAN+rVV10 relaxed it, with its middle held. A reconstruction may have been missed.", "The remaining notes are on the crystal's structure and ground state.", "r²SCAN+rVV10 puts Cu's and Ag's filled d levels too high, so such a compound's gap is typically 0.6 to 1.1 eV too narrow, and can close."], "caution": "Some of these results are doubtful; see the notes after them.", "values": {"mean_surface_energy_J_per_m2": 0.64, "ionisation_energy_eV": [5.99, 6.59], "electron_affinity_eV": [4.34, 4.95], "ionisation_energy_hse06_eV": [6.34, 7.03], "electron_affinity_hse06_eV": [4.05, 4.74], "filled_surface_states_above_valence_top_eV": 0.93, "mean_tensile_surface_stress_averaged_over_directions_N_per_m": 0.4, "outer_atoms_move_out_from_slab_middle_A": [{"Se": 0.29}, {"Se": -0.83}]}, "structure": {"cell": {"a": 5.887, "c": 10.25}, "sites": [["Ag", "2a", 0, 0, 0], ["Ga", "2b", 0, 0, 0.5], ["Ge", "2c", 0, 0.5, 0.25], ["Se", "8g", 0.2343, 0.2349, 0.3615]], "relaxed_in": "r²SCAN+rVV10", "starting_structure": "a calculated one from the Alexandria database", "slab": {"atoms": 84, "thickness_A": 25.0, "surface_cell": {"a": 6.6, "b": 13.21, "gamma": 78.2}}}, "ground_state": {"method": "r²SCAN+rVV10", "program": "dft", "energy_above_hull_meV_per_atom": 8, "magnetic_order": "none"}, "notes_on_the_results": {"notes": ["Relaxing forms new Se–Se bonds of 2.38 Å.", "It moves Se atoms by up to 2.5 Å, so the values are of a face that has rearranged, and may no longer end as it was cut.", "Another cut of this face gives 0.54 J/m², as the mean of its two sides.", "The remaining notes are on the crystal's structure and ground state.", "The crystal lies 8 meV per atom above another structure of this formula, one from our own calculations in space group I-4 too but with its atoms arranged differently."]}, "run_times": {"this_property": ["The learned potential PET-OMat, first guess at the structure, which DFT may not use (7 atoms): 8 s on 4 vCPUs (AMD EPYC).", "The learned potential PET-OMat, screening and relaxations of candidate slabs, 4 runs (at most 128 atoms): from 49 s (1 face) to 4.3 min (13 faces) on 16 vCPUs, summing to 7.6 min.", "r²SCAN+rVV10 relaxation in a fixed cell, 10 runs (cell with vacuum): from 19 s (21 atoms, 9 k-points, 6 steps) to 4.6 min (84 atoms, 8 k-points, 8 steps) on 16 vCPUs, summing to 12 min.", "r²SCAN+rVV10 single point, 32 runs: from 11 s (14 atoms, 48 k-points) to 8.0 min (84 atoms, 45 k-points, cell with vacuum) on 16 vCPUs (AMD EPYC), summing to 37 min.", "r²SCAN+rVV10 single point, 7 runs: from 12 s (7 atoms, 96 k-points) to 35 s (28 atoms, 6 k-points, cell with vacuum) on 4 vCPUs (AMD EPYC), summing to 2.2 min.", "r²SCAN+rVV10 single point with band energies, 5 runs (cell with vacuum): from 47 s (28 atoms, 16 k-points, bands at 38 k-points) to 4.3 min (84 atoms, 15 k-points, bands at 17 k-points) on 16 vCPUs (AMD EPYC), summing to 9.8 min.", "r²SCAN+rVV10 single point with band energies (7 atoms, 4×4×4 k-mesh, bands at 1 k-point): 7 s on 4 vCPUs (AMD EPYC).", "HSE06 single point with band energies (7 atoms, 4×4×4 k-mesh, bands at 2 k-points): 32 s on 16 vCPUs (AMD EPYC).", "HSE06 single point, 5 runs (cell with vacuum): from 42 s (28 atoms, 4 k-points) to 11 min (56 atoms, 6 k-points) on 16 vCPUs (AMD EPYC), summing to 18 min.", "Together these used 23 vCPU-hours.", "These runs were for 7 cuts of its faces together."]}}